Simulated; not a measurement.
{"formula": "Ni5Pd2Pt5", "space_group": "C2/m", "property": "relaxed structure and formation energy", "method": {"name": "r²SCAN", "program": "dft", "known_error": "On magnetic metals in our tests, it missed measured formation enthalpies by 0.08 eV per atom and volumes by 2% on average. Its competing phases and elements may have used any of our builds. Put on one zero, their energies agreed within 0.13 meV per atom in nine of ten, but about one magnetic run in fifty ended in another state."}, "notes": ["A learned potential took the relaxation's first steps, and DFT finished it. No distortion of lower symmetry was looked for, except any that an order of spins or orbitals brings, so the crystal may be unstable against one.", "The values with spin–orbit coupling rest on a further run, with no atom moved and the spins started along c. All the others leave it out.", "The hull is built from a list of measured and predicted phases of these elements, in the same method. Most of those were relaxed by a learned potential and then loosely by DFT, which in a few left the potential's cell as it was.", "In our tests the cohesive energies of 22 transition metals missed by 0.4 eV per atom on average, and a compound carries its elements' errors in proportion.", "The states at the Fermi level are averaged over about 0.1 eV.", "A label such as Ni1 counts that element's sites, in the structure's order.", "The formation energy is relative to ferromagnetic fcc Ni, fcc Pd (ferromagnetic in r²SCAN, unlike the real metal; the moments lower that metal by about 10 meV per Pd atom) and fcc Pt.", "Our list of phases has no other structure of this formula, so none was compared.", "r²SCAN can give a metal moments that are too large, or that the real one lacks, and can choose the wrong order."], "structure": {"cell": {"a": 11.303, "b": 3.74, "c": 8.586, "beta": 116.77}, "sites": [["Ni", "2a", 0, 0, 0], ["Ni", "4i", 0.1695, 0, 0.4978], ["Ni", "4i", 0.2491, 0, 0.2544], ["Pd", "4i", 0.0863, 0, 0.746], ["Pt", "2d", 0, 0.5, 0.5], ["Pt", "4i", 0.338, 0, 0.999], ["Pt", "4i", 0.4054, 0, 0.7403]], "relaxed_in": "r²SCAN", "before_relaxation": {"source": "a calculated one from the Alexandria database", "space_group": "C2/m", "cell": {"a": 11.399, "b": 3.784, "c": 8.61, "beta": 116.5}, "sites": [["Ni", "2a", 0, 0, 0], ["Ni", "4i", 0.1707, 0, 0.4984], ["Ni", "4i", 0.2484, 0, 0.2545], ["Pd", "4i", 0.0858, 0, 0.7457], ["Pt", "2d", 0, 0.5, 0.5], ["Pt", "4i", 0.3374, 0, 0.9996], ["Pt", "4i", 0.4063, 0, 0.7411]]}}, "values": {"formation_energy_eV_per_atom": -0.063, "energy_above_hull_meV_per_atom": 50, "cohesive_energy_eV_per_atom": 5.05, "band_gap_eV": 0.0, "states_at_fermi_level_per_eV_per_atom": 1.05, "unenhanced_sommerfeld_coefficient_mJ_per_K2_per_mol_of_atoms": 2.47, "density_g_per_cm3": 15.19, "volume_Å3_per_atom": 13.5, "magnetic_order": "ferromagnetic", "kind_of_order_is_decided_in_this_method": true, "net_moment_μB_per_formula_unit": 7.1, "formation_energy_with_spin_orbit_eV_per_atom": -0.058, "band_gap_with_spin_orbit_eV": 0.0, "states_at_fermi_level_with_spin_orbit_per_eV_per_atom": 1.13, "dimensions_of_bonding": 3, "is_polar": false, "nearest_neighbours_Å": {"Ni–Pt": 2.54, "Ni–Pd": 2.64, "Pd–Pt": 2.66}, "neighbours": {"Ni1": "8 Pt (4 at 2.61 and 4 at 2.73 Å), 2 Ni at 2.68 Å and 2 Pd at 2.76 Å [cuboctahedron]", "Ni2": "5 Pt (1 at 2.54, 2 at 2.61 and 2 at 2.68 Å), 5 Ni (2 at 2.60, 1 at 2.62 and 2 at 2.67 Å) and 2 Pd at 2.69 and 2.70 Å [cuboctahedron]", "Ni3": "6 Pt at 2.57 to 2.79 Å, 4 Ni (1 at 2.62, 2 at 2.67 and 1 at 2.68 Å) and 2 Pd at 2.64 Å [cuboctahedron]", "Pd": "5 Ni at 2.64 to 2.76 Å and 7 Pt at 2.66 to 2.76 Å [cuboctahedron]", "Pt1": "4 Pd at 2.66 Å, 6 Ni (2 at 2.67 and 4 at 2.68 Å) and 2 Pt at 2.72 Å [cuboctahedron]", "Pt2": "5 Ni (2 at 2.61, 2 at 2.70 and 1 at 2.79 Å), 4 Pt (1 at 2.65, 2 at 2.74 and 1 at 2.75 Å) and 3 Pd (1 at 2.69 and 2 at 2.71 Å) [cuboctahedron]", "Pt3": "7 Ni at 2.54 to 2.73 Å, 3 Pt (1 at 2.65, 1 at 2.72 and 1 at 2.75 Å) and 2 Pd at 2.76 Å [cuboctahedron]"}, "shortest_distances_of_other_pairs_Å": {"Pd–Pd": 3.74}, "lowest_mixture_of_other_formulas": [{"formula": "NiPt", "space_group": "P4/mmm", "share_of_atoms": 0.667, "formation_energy_eV_per_atom": -0.132, "structure_is_from": "the Materials Project"}, {"formula": "NiPd2Pt", "space_group": "P4mm", "share_of_atoms": 0.333, "formation_energy_eV_per_atom": -0.073, "structure_is_by_analogy": true}], "energy_above_that_mixture_meV_per_atom": 50}, "run_times": {"relaxation_and_ground_state": ["The learned potential PET-OMat, first guess at the structure, which DFT may not use (12 atoms): 8 s on 4 vCPUs (Intel Xeon).", "r²SCAN single point, 2 runs (12 atoms): 29 s (288 k-points, light settings) and 45 s (72 k-points, spin-polarised) on 4 vCPUs (Intel Xeon).", "r²SCAN single point, 55 runs (spin-polarised): from 8 s (12 atoms, 288 k-points, light settings) to 3.5 min (24 atoms, 324 k-points) on 16 vCPUs, summing to 41 min.", "r²SCAN relaxation, 3 runs (spin-polarised): from 28 s (24 atoms, 120 k-points, 6 steps) to 1.7 min (24 atoms, 128 k-points, 5 steps) on 16 vCPUs, summing to 2.8 min.", "r²SCAN single point with band energies, 2 runs (12 atoms, 640 k-points, bands at 210 k-points, spin-polarised): 81 s to 2.0 min each on 16 vCPUs (Intel Xeon).", "r²SCAN single point with density of states (12 atoms, 135 k-points, 1,080-point k-mesh for the density of states, spin-polarised): 16 s on 16 vCPUs (AMD EPYC).", "r²SCAN+SOC single point with density of states (12 atoms, 135 k-points, 1,080-point k-mesh for the density of states): 3.7 min on 16 vCPUs (Intel Xeon).", "Together these used 14 vCPU-hours."]}}